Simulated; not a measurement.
{"material": "Fm-3m Rh₂P(110) on Pm-3m HoTl(110)", "family": "joints between two conductors", "design": {"substrate": "HoTl", "film": "Rh2P", "fit": 1}, "method": "One abrupt interface between two stoichiometric slabs in vacuum, at 0 K, with the film strained to the substrate. Indices are on the axes of each space group's standard setting. Each crystal was relaxed beforehand in r²SCAN+rVV10 in VASP. The learned potential PET-MAD ranked its faces and endings, and with D3 chose the arrangement, and but for magnetic metals and some other magnets set the film's thinning and inner displacements and each slab's far face, which DFT holds as they are. r²SCAN+rVV10 in our DFT code (PAW, 480 eV, dipole correction) relaxed up to 6 Å on each side of the interface, and the same atoms of each slab alone, for up to three pairs of endings. The values are those of the pair with the highest work of separation less the cost of its two cuts, which is the potential's less what the bare slabs gain in DFT.", "check_against_measurements": {"summary": "The works were compared with published values for 30 pairs. The 6 pairs of solid elements, whose values rest on estimated surface energies, were 0.27 J/m² off (root mean square), but the 24 of a metal on a carbide, nitride or boride, mostly measured as liquid drops and then raised by 28% (the median by which the solid metals' calculated surface energies exceed their liquids' measured surface tensions), were 1.3 J/m² too high on average, and their differences hardly beat predicting none (1.15 against 1.26 J/m²). The work functions of 41 faces, nearly all of elements, were 0.31 eV off, and 0.11 eV too low on average. Works between other compounds, and the distance, are unchecked. About a fifth of the library was added after this comparison: most of its magnets, ordered alloys and semimetals, every crystal of over 24 atoms, and those with Pr, Nd or a noble gas.", "properties": {"work of separation": {"bar": "missed, with an error in a change of 1.18 J/m², against a bar of 0.45 and 1.44 for predicting no change", "least_change_taken_as_resolved": "1.45 J/m²"}, "contact potential": {"bar": "missed, with an error in a change of 0.41 eV, against a bar of 0.30 and 0.82 for predicting no change", "least_change_taken_as_resolved": "0.45 eV"}}}, "known_limit": "Where our DFT code holds a lanthanide's 4f shell in the core, it uses pslibrary's PAW files with an added f projector. That projector was set by agreement with VASP, so a repeat in VASP isn't wholly independent.", "warnings": ["The 4f electrons of Ho are held in the core, as for a trivalent atom, by pslibrary's PAW files with an added f projector that was set by agreement with VASP.", "Nothing tests how far the two crystals would react in time, or whether this interface could be grown. Other faces, endings or oxygen contents can give very different values."], "substrate": {"formula": "HoTl", "space_group": "Pm-3m", "lattice_lengths_A": [3.731, 3.731, 3.731], "face": "(110)", "cells_in_the_ending": 1, "outer_planes_before_relaxing": "HoTl, HoTl at 2.6 Å", "on_the_relaxed_bare_face": "each element's outermost atom lies at a depth of 0.0 Å for Tl and 0.1 Å for Ho", "bare_work_function_eV": 3.78}, "film": {"formula": "Rh2P", "space_group": "Fm-3m", "lattice_lengths_A": [5.498, 5.498, 5.498], "face": "(110)", "cells_in_the_ending": 1, "outer_planes_before_relaxing": "Rh₂P, Rh₂P at 1.9 Å", "on_the_relaxed_bare_face": "each element's outermost atom lies at a depth of 0.0 Å for P and 0.0 Å for Rh", "note": "The lattice lengths are the unstrained crystal's, and the bare levels the strained film's.", "bare_work_function_eV": 4.92}, "fit": "1 cell of Rh₂P(110) on 1 of HoTl(110), with [1-10] along [001], in 19.7 Å² and 28 atoms; the film is strained by −4.0% and −4.0% in the plane and +4.0% along its normal", "values": {"work_of_separation_J_per_m2": 3.29, "shortest_distance_across_A": 2.89, "contact_potential_eV": 1.14}, "standard_errors": {}, "definitions": {"work_of_separation_J_per_m2": "The energy to part the interface into two relaxed slabs, with the film still strained.", "shortest_distance_across_A": "The shortest distance between an atom of the substrate and one of the film.", "contact_potential_eV": "The film's work function less the substrate's, on the bare faces that join."}, "search": ["the learned potential PET-MAD, with D3's dispersion, relaxed 32 placings, and has a work of separation of 3.37 J/m² for this one", "HoTl ends, before relaxing and in one cell of its face, in HoTl, HoTl at 2.6 Å", "Rh₂P ends, before relaxing and in one cell of its face, in Rh₂P, Rh₂P at 1.9 Å", "the potential has no spin, and was given Y in place of Ho"], "other_endings": [], "bonding": "shortest distance across 2.89 Å (Rh–Ho, the film's atom first); contacts within 1.17 times their covalent radii and 0.7 Å of both atoms' shortest: Rh–Ho 20.3 per nm² at 2.89 Å, Rh–Tl 10.2 per nm² at 2.93–2.94 Å, P–Ho 10.2 per nm² at 3.23 Å", "structure": {"cell_A": [[3.731, 0.0, 0.0], [0.0, 5.276, 0.0], [0.0, 0.0, 38.4]], "symbols": "Ho Tl Ho Tl Ho Tl Ho Tl Ho Tl Rh Rh P Rh Rh P Rh Rh P Rh Rh P Rh Rh P Rh Rh P", "substrate_atoms": 10, "positions_from_the_learned_potential_A": [[3.72, 0.01, 7.66], [1.86, 2.64, 7.56], [3.73, 2.64, 10.36], [1.86, 0.01, 10.35], [0.0, 0.0, 13.02], [1.87, 2.64, 13.02], [0.01, 2.67, 15.65], [1.87, 0.04, 15.83], [0.02, 0.04, 18.94], [1.88, 2.68, 18.17], [0.01, 3.98, 30.84], [0.01, 1.4, 30.84], [1.88, 0.06, 30.83], [1.88, 1.36, 28.84], [1.88, 4.02, 28.84], [0.01, 2.69, 28.87], [0.01, 4.0, 26.85], [0.01, 1.39, 26.85], [1.88, 0.05, 26.85], [1.88, 1.36, 24.85], [1.88, 4.03, 24.85], [0.01, 2.69, 24.85], [0.01, 4.0, 22.85], [0.01, 1.38, 22.85], [1.88, 0.05, 22.8], [1.88, 1.37, 20.78], [1.88, 4.0, 20.78], [0.01, 2.69, 20.9]], "relaxed_positions_A": [[3.72, 0.01, 7.66], [1.86, 2.64, 7.56], [3.73, 2.64, 10.36], [1.86, 0.01, 10.35], [0.0, 0.0, 13.02], [1.87, 2.64, 13.02], [0.01, 2.66, 15.68], [1.87, 0.02, 15.75], [0.01, 0.04, 19.0], [1.87, 2.68, 18.13], [0.01, 3.97, 30.84], [0.01, 1.39, 30.84], [1.88, 0.04, 30.82], [1.88, 1.35, 28.84], [1.88, 4.01, 28.84], [0.01, 2.68, 28.86], [0.01, 3.99, 26.84], [0.01, 1.38, 26.84], [1.88, 0.04, 26.84], [1.88, 1.35, 24.82], [1.88, 4.01, 24.82], [0.01, 2.68, 24.82], [0.01, 4.0, 22.8], [0.01, 1.37, 22.8], [1.88, 0.04, 22.79], [1.88, 1.37, 20.75], [1.88, 3.99, 20.75], [0.01, 2.68, 20.86]], "largest_force_eV_per_A": 0.012}, "run_times": ["structure search with the learned potential PET-MAD and D3 (28 atoms): 99 s on 16 vCPUs (AMD EPYC).", "r²SCAN+rVV10 relaxation of a slab in our DFT code, 3 runs (10 to 28 atoms): 11 to 71 s each on 16 vCPUs (AMD EPYC).", "r²SCAN+rVV10 single point of a slab in our DFT code, 3 runs (10 to 28 atoms): 8 to 56 s each on 16 vCPUs (AMD EPYC, Intel Xeon)."]}